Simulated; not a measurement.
{"formula": "Ca2Ni3Ga4", "space_group": "Fmmm", "property": "Bader charges", "method": {"name": "r²SCAN, with Bader's analysis of the density", "program": "our DFT code", "known_error": "In our tests on over 100 crystals, our DFT code's and VASP's mean charges of an element differed by 0.01 e in the median, and by about 0.3 e at most, in perchlorates, where our DFT code's match a calculation with all the electrons."}, "notes": ["Sites are numbered by element in the order of the structure's list, and are given only where an element's atoms differ by 0.05 e or more.", "A Bader charge is not an oxidation state: in a salt it's usually smaller, and in an alloy it also counts how the atoms share the space.", "Our own script averages the atoms' charges, and gives any maximum of the density on a bond between two like atoms of a non-metal or metalloid to those atoms.", "Electrons between the atoms, as in an electride, count as an atom's unless the density has a maximum there."], "structure": {"cell": {"a": 5.29, "b": 9.098, "c": 12.609}, "sites": [["Ca", "8i", 0, 0, 0.3712], ["Ni", "4a", 0, 0, 0], ["Ni", "8e", 0.25, 0.25, 0], ["Ga", "16m", 0, 0.1732, 0.1513]], "relaxed_in": "r²SCAN", "starting_structure": "a calculated one from the Alexandria database"}, "values": {"mean_charges_e": {"Ca": 1.33, "Ni": -0.55, "Ga": -0.25}, "charges_of_unlike_sites_e": {"Ni1": -0.49, "Ni2": -0.58}, "mean_basin_volumes_Å3": {"Ca": 13.2, "Ni": 15.4, "Ga": 19.8}}, "ground_state": {"method": "r²SCAN", "program": "our DFT code", "energy_above_hull_meV_per_atom": 125, "magnetic_order": "none"}, "run_times": {"this_property": ["Our DFT code, r²SCAN single point with Bader charges (9 atoms, 576 k-points): 84 s on 4 vCPUs (Intel Xeon)."]}}